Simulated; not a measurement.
{"material": "I4₁/amd MoB(001) on Pm-3m ThTe(110)", "family": "joints between two conductors", "design": {"substrate": "ThTe", "film": "MoB", "fit": 1}, "method": "One abrupt interface between two stoichiometric slabs in vacuum, at 0 K, with the film strained to the substrate. Indices are on the axes of each space group's standard setting. Each crystal was relaxed beforehand in r²SCAN+rVV10 in VASP. The learned potential PET-MAD ranked its faces and endings, and with D3 chose the arrangement, and but for magnetic metals and some other magnets set the film's thinning and inner displacements and each slab's far face, which DFT holds as they are. r²SCAN+rVV10 in our DFT code (PAW, 480 eV, dipole correction) relaxed up to 6 Å on each side of the interface, and the same atoms of each slab alone, for up to three pairs of endings. The values are those of the pair with the highest work of separation less the cost of its two cuts, which is the potential's less what the bare slabs gain in DFT.", "check_against_measurements": {"summary": "The works were compared with published values for 30 pairs. The 6 pairs of solid elements, whose values rest on estimated surface energies, were 0.27 J/m² off (root mean square), but the 24 of a metal on a carbide, nitride or boride, mostly measured as liquid drops and then raised by 28% (the median by which the solid metals' calculated surface energies exceed their liquids' measured surface tensions), were 1.3 J/m² too high on average, and their differences hardly beat predicting none (1.15 against 1.26 J/m²). The work functions of 41 faces, nearly all of elements, were 0.31 eV off, and 0.11 eV too low on average. Works between other compounds, and the distance, are unchecked. About a fifth of the library was added after this comparison: most of its magnets, ordered alloys and semimetals, every crystal of over 24 atoms, and those with Pr, Nd or a noble gas.", "properties": {"work of separation": {"bar": "missed, with an error in a change of 1.18 J/m², against a bar of 0.45 and 1.44 for predicting no change", "least_change_taken_as_resolved": "1.45 J/m²"}, "contact potential": {"bar": "missed, with an error in a change of 0.41 eV, against a bar of 0.30 and 0.82 for predicting no change", "least_change_taken_as_resolved": "0.45 eV"}}}, "warnings": ["Nothing tests how far the two crystals would react in time, or whether this interface could be grown. Other faces, endings or oxygen contents can give very different values."], "substrate": {"formula": "ThTe", "space_group": "Pm-3m", "lattice_lengths_A": [3.852, 3.852, 3.852], "face": "(110)", "cells_in_the_ending": 1, "outer_planes_before_relaxing": "ThTe, ThTe at 2.7 Å", "on_the_relaxed_bare_face": "each element's outermost atom lies at a depth of 0.0 Å for Te and 0.3 Å for Th", "bare_work_function_eV": 2.63}, "film": {"formula": "MoB", "space_group": "I4_1/amd", "lattice_lengths_A": [3.115, 3.115, 16.951], "face": "(001)", "cells_in_the_ending": 1, "outer_planes_before_relaxing": "B, Mo at 0.7 Å, Mo at 2.5 Å", "on_the_relaxed_bare_face": "each element's outermost atom lies at a depth of 0.0 Å for B and 0.4 Å for Mo", "note": "The lattice lengths are the unstrained crystal's, and the bare levels the strained film's.", "bare_work_function_eV": 4.67}, "fit": "9 cells of MoB(001) on 4 of ThTe(110), with [3-10] along [1-12], in 83.9 Å² and 148 atoms; the film is strained by +1.0% and −4.8% in the plane and +1.9% along its normal", "values": {"work_of_separation_J_per_m2": 2.54, "shortest_distance_across_A": 2.77, "contact_potential_eV": 2.04}, "standard_errors": {}, "definitions": {"work_of_separation_J_per_m2": "The energy to part the interface into two relaxed slabs, with the film still strained.", "shortest_distance_across_A": "The shortest distance between an atom of the substrate and one of the film.", "contact_potential_eV": "The film's work function less the substrate's, on the bare faces that join."}, "search": ["the learned potential PET-MAD, with D3's dispersion, relaxed 32 placings, and has a work of separation of 2.52 J/m² for this one", "ThTe ends, before relaxing and in one cell of its face, in ThTe, ThTe at 2.7 Å", "MoB ends, before relaxing and in one cell of its face, in B, Mo at 0.7 Å, Mo at 2.5 Å"], "other_endings": [], "bonding": "shortest distance across 2.77 Å (Mo–Th, the film's atom first); contacts within 1.17 times their covalent radii and 0.7 Å of both atoms' shortest: Mo–Th 7.1 per nm² at 2.77–3.28 Å, B–Th 14.3 per nm² at 2.80–3.35 Å, Mo–Te 6.0 per nm² at 2.91–3.18 Å", "structure": {"cell_A": [[7.704, 5.448, 0.0], [-7.704, 5.448, 0.0], [0.0, 0.0, 38.4]], "symbols": "Th Te Th Te Th Te Th Te Th Te Th Te Th Te Th Te Th Te Th Te Th Te Th Te Th Te Th Te Th Te Th Te Th Te Th Te Th Te Th Te B Mo Mo B B Mo Mo B B Mo Mo B B Mo Mo B B Mo Mo B B Mo Mo B B Mo Mo B B Mo Mo B B Mo Mo B B Mo Mo B B Mo Mo B B Mo Mo B B Mo Mo B B Mo Mo B B Mo Mo B B Mo Mo B B Mo Mo B B Mo Mo B B Mo Mo B B Mo Mo B B Mo Mo B B Mo Mo B B Mo Mo B B Mo Mo B B Mo Mo B B Mo Mo B B Mo Mo B", "substrate_atoms": 40, "positions_from_the_learned_potential_A": [[-3.87, 5.46, 7.16], [-1.94, 8.18, 6.82], [3.85, 2.73, 9.64], [-1.93, 5.45, 9.7], [-3.85, 5.45, 12.38], [-1.93, 8.17, 12.38], [-3.87, 8.16, 15.02], [-1.93, 5.44, 15.12], [-3.79, 5.46, 18.08], [-1.92, 8.16, 17.59], [7.69, 5.46, 7.16], [1.92, 2.73, 6.82], [-0.01, 2.73, 9.64], [-5.78, 5.45, 9.7], [0.0, 0.0, 12.38], [1.93, 2.72, 12.38], [-0.03, 2.72, 15.04], [-5.78, 5.44, 15.07], [-0.06, 10.85, 18.09], [1.85, 2.63, 17.61], [-0.01, 5.46, 7.16], [1.92, 8.18, 6.82], [-0.01, 8.17, 9.64], [1.92, 5.45, 9.7], [0.0, 5.45, 12.38], [1.93, 8.17, 12.38], [0.02, 8.17, 15.02], [1.93, 5.44, 15.08], [0.11, 5.45, 17.94], [1.99, 8.24, 17.61], [3.84, 5.46, 7.16], [-1.94, 2.73, 6.82], [3.85, 8.17, 9.64], [5.77, 5.45, 9.7], [3.85, 5.45, 12.38], [-1.93, 2.72, 12.38], [-3.83, 2.73, 15.04], [5.79, 5.45, 15.11], [3.81, 5.41, 17.91], [-1.95, 2.69, 17.8], [5.31, 4.91, 31.58], [3.17, 4.6, 31.26], [5.31, 4.9, 29.32], [3.17, 4.6, 28.65], [4.46, 3.69, 27.59], [2.32, 3.39, 26.87], [4.45, 3.7, 25.06], [2.31, 3.39, 24.34], [-1.96, 8.23, 23.33], [-4.1, 7.94, 22.6], [-1.96, 8.23, 20.47], [-4.09, 7.93, 20.3], [-4.1, 7.93, 31.58], [1.46, 2.18, 31.26], [-4.1, 7.93, 29.32], [1.46, 2.18, 28.65], [-4.96, 6.72, 27.59], [0.61, 0.97, 26.87], [-4.96, 6.72, 25.06], [0.61, 0.97, 24.34], [-3.67, 5.8, 23.32], [-5.81, 5.51, 22.57], [-3.67, 5.84, 20.87], [-5.8, 5.5, 20.17], [-5.82, 5.51, 31.58], [-0.25, 10.66, 31.26], [-5.81, 5.51, 29.32], [-0.25, 10.65, 28.65], [1.03, 9.74, 27.59], [-1.11, 9.44, 26.87], [1.03, 9.75, 25.06], [-1.11, 9.44, 24.33], [2.31, 8.84, 23.34], [0.18, 8.53, 22.6], [2.3, 8.84, 20.47], [0.17, 8.54, 20.3], [2.74, 6.72, 31.58], [0.6, 6.42, 31.26], [2.75, 6.72, 29.32], [0.6, 6.42, 28.65], [1.89, 5.51, 27.59], [-0.25, 5.2, 26.87], [1.89, 5.51, 25.05], [-0.25, 5.2, 24.33], [3.16, 4.61, 23.31], [1.01, 4.28, 22.59], [3.17, 4.6, 20.75], [1.02, 4.31, 20.32], [1.03, 4.3, 31.58], [-1.11, 4.0, 31.26], [1.03, 4.3, 29.32], [-1.11, 3.99, 28.65], [0.18, 3.09, 27.59], [-1.96, 2.78, 26.87], [0.17, 3.09, 25.07], [-1.96, 2.78, 24.34], [1.47, 2.17, 23.34], [-0.67, 1.89, 22.61], [1.48, 2.17, 20.48], [-0.63, 1.84, 20.35], [-0.68, 1.88, 31.58], [4.88, 7.02, 31.26], [-0.68, 1.88, 29.32], [4.88, 7.02, 28.65], [6.17, 6.11, 27.59], [4.03, 5.81, 26.87], [6.17, 6.11, 25.06], [4.03, 5.81, 24.33], [-0.26, 10.66, 23.32], [5.29, 4.9, 22.56], [-0.24, 10.64, 20.89], [5.35, 4.93, 20.18], [0.18, 8.54, 31.58], [-1.96, 8.24, 31.26], [0.18, 8.53, 29.32], [-1.96, 8.23, 28.65], [-0.68, 7.32, 27.59], [-2.82, 7.02, 26.87], [-0.67, 7.32, 25.05], [-2.81, 7.02, 24.33], [0.62, 6.4, 23.3], [-1.52, 6.11, 22.56], [0.59, 6.42, 20.76], [-1.56, 6.08, 20.18], [-1.54, 6.12, 31.58], [-3.68, 5.81, 31.26], [-1.53, 6.11, 29.32], [-3.68, 5.81, 28.65], [-2.39, 4.9, 27.59], [-4.53, 4.6, 26.87], [-2.39, 4.91, 25.06], [-4.53, 4.6, 24.34], [-1.12, 4.0, 23.32], [-3.26, 3.67, 22.61], [-1.13, 3.98, 20.56], [-3.29, 3.73, 20.36], [-3.25, 3.7, 31.58], [2.32, 8.84, 31.26], [-3.25, 3.69, 29.32], [2.32, 8.84, 28.65], [3.6, 7.93, 27.59], [1.46, 7.63, 26.87], [3.6, 7.93, 25.07], [1.47, 7.62, 24.33], [4.9, 7.02, 23.33], [2.78, 6.74, 22.58], [4.91, 7.02, 20.53], [2.74, 6.7, 20.26]], "relaxed_positions_A": [[-3.87, 5.46, 7.16], [-1.94, 8.18, 6.82], [3.85, 2.73, 9.64], [-1.93, 5.45, 9.7], [-3.85, 5.45, 12.38], [-1.93, 8.17, 12.38], [-3.86, 8.16, 15.09], [-1.91, 5.45, 15.07], [-3.79, 5.45, 18.07], [-1.93, 8.18, 17.65], [7.69, 5.46, 7.16], [1.92, 2.73, 6.82], [-0.01, 2.73, 9.64], [-5.78, 5.45, 9.7], [0.0, 0.0, 12.38], [1.93, 2.72, 12.38], [-0.01, 2.7, 15.11], [-5.78, 5.45, 15.04], [-0.08, 10.89, 18.08], [1.87, 2.66, 17.69], [-0.01, 5.46, 7.16], [1.92, 8.18, 6.82], [-0.01, 8.17, 9.64], [1.92, 5.45, 9.7], [0.0, 5.45, 12.38], [1.93, 8.17, 12.38], [0.0, 8.2, 15.09], [1.92, 5.45, 15.08], [0.06, 5.42, 17.95], [1.96, 8.24, 17.69], [3.84, 5.46, 7.16], [-1.94, 2.73, 6.82], [3.85, 8.17, 9.64], [5.77, 5.45, 9.7], [3.85, 5.45, 12.38], [-1.93, 2.72, 12.38], [-3.85, 2.76, 15.11], [5.76, 5.45, 15.07], [3.78, 5.49, 17.94], [-1.93, 2.73, 17.79], [5.32, 4.89, 31.56], [3.18, 4.58, 31.25], [5.32, 4.88, 29.31], [3.18, 4.58, 28.64], [4.47, 3.67, 27.58], [2.33, 3.37, 26.86], [4.47, 3.67, 25.07], [2.32, 3.37, 24.33], [-1.95, 8.21, 23.3], [-4.09, 7.91, 22.62], [-1.95, 8.21, 20.56], [-4.08, 7.91, 20.33], [-4.09, 7.91, 31.56], [1.47, 2.16, 31.25], [-4.09, 7.91, 29.31], [1.47, 2.16, 28.64], [-4.95, 6.7, 27.58], [0.62, 0.95, 26.86], [-4.94, 6.7, 25.07], [0.62, 0.95, 24.33], [-3.66, 5.79, 23.3], [-5.8, 5.49, 22.57], [-3.67, 5.8, 20.82], [-5.8, 5.49, 20.16], [-5.8, 5.49, 31.56], [-0.24, 10.64, 31.25], [-5.8, 5.49, 29.31], [-0.24, 10.63, 28.64], [1.04, 9.72, 27.58], [-1.09, 9.42, 26.86], [1.04, 9.72, 25.07], [-1.1, 9.42, 24.33], [2.33, 8.82, 23.3], [0.19, 8.51, 22.62], [2.31, 8.8, 20.56], [0.18, 8.52, 20.33], [2.76, 6.7, 31.56], [0.61, 6.4, 31.25], [2.76, 6.7, 29.31], [0.62, 6.4, 28.64], [1.9, 5.49, 27.58], [-0.24, 5.19, 26.86], [1.9, 5.49, 25.07], [-0.24, 5.19, 24.32], [3.18, 4.58, 23.28], [1.03, 4.27, 22.6], [3.19, 4.58, 20.71], [1.05, 4.29, 20.32], [1.04, 4.28, 31.56], [-1.1, 3.98, 31.25], [1.04, 4.28, 29.31], [-1.1, 3.98, 28.64], [0.19, 3.07, 27.58], [-1.95, 2.76, 26.86], [0.19, 3.07, 25.07], [-1.95, 2.76, 24.34], [1.48, 2.15, 23.3], [-0.66, 1.86, 22.62], [1.5, 2.17, 20.57], [-0.63, 1.83, 20.36], [-0.67, 1.86, 31.56], [4.89, 7.01, 31.25], [-0.67, 1.86, 29.31], [4.9, 7.0, 28.64], [6.18, 6.09, 27.58], [4.04, 5.79, 26.86], [6.18, 6.09, 25.07], [4.04, 5.79, 24.32], [-0.24, 10.63, 23.3], [5.32, 4.88, 22.57], [-0.22, 10.63, 20.83], [5.36, 4.91, 20.19], [0.19, 8.52, 31.56], [-1.95, 8.22, 31.25], [0.19, 8.52, 29.31], [-1.95, 8.21, 28.64], [-0.67, 7.3, 27.58], [-2.81, 7.0, 26.86], [-0.66, 7.3, 25.07], [-2.8, 7.0, 24.33], [0.62, 6.39, 23.28], [-1.51, 6.1, 22.57], [0.6, 6.39, 20.72], [-1.56, 6.06, 20.18], [-1.52, 6.1, 31.56], [-3.67, 5.8, 31.25], [-1.52, 6.09, 29.31], [-3.66, 5.79, 28.64], [-2.38, 4.88, 27.58], [-4.52, 4.58, 26.86], [-2.38, 4.89, 25.07], [-4.52, 4.58, 24.33], [-1.1, 3.98, 23.29], [-3.24, 3.66, 22.61], [-1.11, 3.95, 20.62], [-3.27, 3.69, 20.36], [-3.24, 3.68, 31.56], [2.33, 8.82, 31.25], [-3.24, 3.67, 29.31], [2.33, 8.82, 28.64], [3.61, 7.91, 27.58], [1.47, 7.61, 26.86], [3.61, 7.91, 25.07], [1.48, 7.6, 24.33], [4.9, 7.0, 23.3], [2.77, 6.71, 22.6], [4.91, 7.02, 20.62], [2.76, 6.68, 20.31]], "largest_force_eV_per_A": 0.032}, "run_times": ["structure search with the learned potential PET-MAD and D3 (148 atoms): 197 s on 16 vCPUs (AMD EPYC).", "r²SCAN+rVV10 relaxation of a slab in our DFT code, 3 runs (40 to 148 atoms): 33 to 708 s each on 16 vCPUs (Intel Xeon).", "r²SCAN+rVV10 single point of a slab in our DFT code, 3 runs (40 to 148 atoms): 40 to 752 s each on 16 vCPUs (Intel Xeon)."]}